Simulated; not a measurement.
{"formula": "AgCuInGaTe4", "space_group": "I-4", "property": "point defect", "of": {"defect": "In vacancy"}, "method": {"name": "r²SCAN+rVV10 supercell at one k-point, searched from several starting structures in PBEsol, corrected for its size, and set against HSE06's band edges", "program": "VASP 6.6.1, with our DFT code for the band edges and the permittivity, and pydefect 0.10.1 for the correction", "known_error": "This sort of defect wasn't checked systematically, but donors' levels deeper than 0.1 eV were 0.4 eV from measured ones on average, and anion vacancies' 0.6 eV; formation energies were 0.5 eV off for Schottky and Frenkel pairs, nearly all in halides, and a like calculation of neutral oxygen vacancies was 0.8 eV off."}, "notes": ["Charges from +1 to −3 were calculated, in a supercell of 48 atoms whose images lie 11.6 Å apart. There, at one mean-value k-point, away from Γ, VASP relaxed 25 defect structures with PBEsol, and then, with r²SCAN+rVV10, the best at each charge that the defect held. A relaxation stops, often at its first step in the second functional, once it is predicted to gain under 4 meV more in the first or 8 meV in the second, and that gain is counted. One that runs out of steps may have up to 50 meV left. The size correction (after Kumagai and Oba) uses a static permittivity of 12.8 to 13.4 by axis.", "The remaining notes are on the crystal's structure and ground state.", "r²SCAN+rVV10 puts Cu's and Ag's filled d levels too high, so such a compound's gap is typically 0.6 to 1.1 eV too narrow, and can close.", "With spin–orbit coupling a gap in r²SCAN+rVV10 is usually too narrow, so it needn't be nearer the real one than the gap without."], "caution": "Some of these results are doubtful; see the notes after them.", "structure": {"cell": {"a": 6.256, "c": 12.25}, "sites": [["Ag", "2a", 0, 0, 0], ["Cu", "2c", 0, 0.5, 0.25], ["In", "2d", 0, 0.5, 0.75], ["Ga", "2b", 0, 0, 0.5], ["Te", "8g", 0.2241, 0.2581, 0.3744]], "relaxed_in": "r²SCAN+rVV10", "starting_structure": "a calculated one from the Materials Project"}, "values": {"host_band_gap_eV": 1.1, "stable_charges": [0, -1, -2, -3], "transition_levels": [{"charges": "0/-1", "above_valence_band_eV": 0.03, "below_conduction_band_eV": 1.08, "kind": "shallow acceptor"}, {"charges": "-1/-2", "above_valence_band_eV": 0.25, "below_conduction_band_eV": 0.85}, {"charges": "-2/-3", "above_valence_band_eV": 0.54, "below_conduction_band_eV": 0.56}], "formation_energy_with_fermi_level_at_valence_band_top_eV": {"0": 2.17, "-1": 2.19, "-2": 2.45, "-3": 2.99}, "formation_energy_with_fermi_level_in_mid_gap_eV": 1.33, "growth_for_these_energies": {"favours_the_defect": "most", "chemical_potentials_from_elements_at_0_K_eV": {"In": -1.18}, "in_equilibrium_with": ["the phases into which the crystal would decompose, in its place", "elemental Te", "solid AgInTe₂ from the Materials Project", "solid Ag₂Te from the Materials Project"]}, "opposite_growth": {"chemical_potentials_from_elements_at_0_K_eV": {"In": -0.47}, "in_equilibrium_with": ["the phases into which the crystal would decompose, in its place", "elemental Ag", "solid AgInTe₂ from the Materials Project", "solid CuGaTe₂ from the Materials Project", "solid GaTe from the Materials Project", "solid CuInTe₂ from the Materials Project"], "adds_to_formation_energy_eV": 0.71}, "unpaired_electrons": {"-1": null, "-2": 1, "-3": 0}}, "ground_state": {"method": "r²SCAN+rVV10", "program": "our DFT code", "energy_above_hull_meV_per_atom": 5, "magnetic_order": "none"}, "notes_on_the_results": {"notes": ["Aligned by the mean electrostatic potential, HSE06's valence-band top lies 0.35 eV below r²SCAN+rVV10's, and its conduction-band bottom 0.18 eV above r²SCAN+rVV10's, whose gap is 0.57 eV with the supercell's settings. These values leave out spin–orbit coupling, which narrows the ground state's gap by 0.18 eV. Unless it is said below, a deep level stays put while those edges move, so its depth changes by that edge's shift.", "The level (0/−1) is shallow: no deeper state of its hole was found by a search that began in PBEsol, and a hydrogen-like model with a calculated band mass of 0.31 free-electron masses binds it by roughly 0.025 eV. At a charge of −1 and −2 the hole has a wide orbital made of the band's own states, so that hole's energy is counted from the valence-band top, and moves with it from r²SCAN to HSE06.", "At a charge of −3, its 4 nearest Te (at first 2.81 Å away) move about 0.35 Å inwards. At a charge of −2, with one unpaired electron and 37% of the atoms' spin on two Te and two Cu, its 4 nearest Te (at first 2.81 Å away) move about 0.3 Å inwards. At a charge of −1, its 4 nearest Te (at first 2.81 Å away) move about 0.35 Å inwards.", "These energies put the crystal 5 meV per atom above its competing phases of other formulas, which is within the functional's error, so it is taken as level with them, which narrows the chemical potentials' range or fixes them.", "The following capture's numbers are only for information, and aren't settled, since a carrier has a wide orbital, which so small a cell confines. At a charge of −2 the defect can capture an electron from the conduction-band bottom, which frees 0.56 eV. The atoms then move, by 1.6 amu^½ Å in mass-weighted distance, and give 0.07 eV to phonons, so the emission peaks at 0.50 eV. Of that relaxation, 0.04 eV is the correction for the cell's size, mostly for the ions' polarisation beyond it. The motion and its forces are only those within the cell. They relax too little within the cell for the phonons' energy to be told from noise, but by a classical estimate the band is 0.14 eV wide at half its height at 300 K. As it came, that energy is 15 meV, for a Huang–Rhys factor of 4.5, which is only for information. The two states' parabolas cross 0.94 eV up, which is the classical barrier to capture without light. Any error in HSE06's gap passes into these energies.", "At a charge of −1 or above, the vacancy's holes can bond the anions around it in many ways. So further starting structures brought those anions together, or moved one towards the empty site. The most promising new structures, if any, were also relaxed in r²SCAN+rVV10, and count where it finds them clearly lower. A still lower one isn't ruled out. The spin isn't settled, since with two unpaired electrons the charge of −1 lies only about 0.04 eV higher than with none.", "These numbers aren't settled, and are only for information. With the Fermi level at the valence-band top, the formation energy came out at 3.09 eV at a charge of +1.", "With the Fermi level less than 0.11 eV below the conduction-band bottom its energy is below zero, so it would form until it had pushed the Fermi level back.", "The size correction reaches 1.9 eV, so the energy at a charge of −3 is less sure. Each charge's spin was chosen at a k-point that splits degenerate levels, and in PBEsol unless another came close there, so a higher one may be the true one."]}, "run_times": {"this_property": ["Our DFT code, r²SCAN single point, 2 runs (8 atoms): 13 s (36 k-points) and 27 s (144 k-points) on 4 vCPUs (Intel Xeon Platinum 8488C).", "Our DFT code, r²SCAN single point with band energies, 3 runs (8 atoms): from 14 s (5×5×5 k-mesh, bands at 3 k-points) to 46 s (75 k-points, bands at 4 k-points) on 4 vCPUs, summing to 1.7 min.", "Our DFT code, HSE06 single point with band energies (8 atoms, 75 k-points, bands at 1 k-point): 69 s on 16 vCPUs (Intel Xeon).", "Our DFT code, r²SCAN DFPT Γ-point phonons, permittivity and Born charges with their ground state (8 atoms, 144 k-points, further k-points of its own for the field's response): 2.8 min on 16 vCPUs (Intel Xeon).", "pydefect, finite-size charge corrections, 28 runs: 2 to 3 s each on 4 vCPUs, summing to 67 s.", "Its runs, timed or not, include those on the perfect crystal, and any on an element, but not those behind its hull of competing phases."]}}